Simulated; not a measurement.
{"formula": "La3Au7Si4", "space_group": "C2/m", "property": "plasma frequency and Fermi velocity", "method": {"name": "r²SCAN", "program": "The DFT code and BoltzTraP2 26.3.1", "known_error": "In our tests on 28 metals, its plasma frequencies missed the measured ones by 13% in the median and were mostly too high, most of all in the magnets Fe and FeSn, at 1.7 and 2.6 times the measured."}, "notes": ["BoltzTraP2 interpolated the bands from 1566 irreducible k-points. The sums over the Fermi surface are at 300 K, without spin–orbit coupling. The plasma frequency is Drude's, unscreened. All electrons are taken to have one mean free path λ, which isn't calculated. Correlations that make electrons heavier are left out."], "values": {"plasma_frequency_eV": 3.0, "rms_fermi_velocity_1e5_m_per_s": 4.3, "resistivity_times_mean_free_path_1e-16_ohm_m2": 25.9, "lowest_plasma_frequency_eV": 2.56, "highest_plasma_frequency_eV": 3.66, "resistivity_times_mean_free_path_along_best_axis_1e-16_ohm_m2": 18.2, "resistivity_times_mean_free_path_along_worst_axis_1e-16_ohm_m2": 36.4}, "structure": {"cell": {"a": 16.512, "b": 4.399, "c": 9.649, "beta": 126.07}, "sites": [["La", "2a", 0, 0, 0], ["La", "4i", 0.3117, 0, 0.3073], ["Au", "2c", 0, 0, 0.5], ["Au", "4i", 0.1562, 0, 0.4125], ["Au", "4i", 0.3291, 0, 0.9696], ["Au", "4i", 0.489, 0, 0.7089], ["Si", "4i", 0.1244, 0, 0.8417], ["Si", "4i", 0.3341, 0, 0.7117]], "relaxed_in": "r²SCAN", "starting_structure": "a calculated one from the Alexandria database"}, "ground_state": {"method": "r²SCAN", "program": "dft", "energy_above_hull_meV_per_atom": 75, "magnetic_order": "none"}, "notes_on_the_results": {"notes": ["The plasma frequency is 3.66 eV along b, 2.65 at 15° from the normal to the bc plane and 2.56 at 15° from c, with a root mean square of 3.00. On their own k-mesh, these sums have 0.38 states per eV and atom at the Fermi level.", "The resistivity times λ is 18.2 × 10⁻¹⁶ Ω m² along b, 30.0 at 20° from the normal to the bc plane and 36.4 at 20° from c, with a harmonic mean of 25.9."]}, "run_times": {"this_property": ["r²SCAN single point with band energies, 8 runs (14 atoms, 160 k-points): from 13 s (bands at 85 k-points) to 74 s (bands at 320 k-points) on 16 vCPUs, summing to 4.4 min.", "BoltzTraP2, band interpolation and Boltzmann transport, 4 runs (14 atoms, 6 bands): from 3 s (85 irreducible k-points) to 13 s (1,566 irreducible k-points) on 4 vCPUs (AMD EPYC), summing to 24 s.", "Together these used 72 vCPU-minutes."]}}